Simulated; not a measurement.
{"formula": "ZnInGaSe2S2", "space_group": "P1", "property": "electronic permittivity and Born charges", "method": {"name": "HSE06 perturbation theory, with the ions held, on the structure from r²SCAN", "program": "dft", "known_error": "In our tests of HSE06 on 19 crystals without moments, the electronic permittivity was typically 2% from the measured one, and at worst 35% too low."}, "notes": ["The indices and the reflectance, at normal incidence, hold well below the gap and above the vibrations, and the polarisability is by Clausius and Mossotti's relation. A single permittivity is a mean over directions, and the single index and the reflectance follow from the mean electronic permittivity. The principal indices are listed lowest first, and the birefringence is their spread.", "Tensors have x along a and y in the plane of a and b, and a Born tensor is that of the atom at its site's listed position, with a row for each direction of the field. An element's sites are numbered in the structure's order.", "The structure's stability wasn't tested in HSE06.", "The remaining notes are on the crystal's structure and ground state.", "The gap in r²SCAN is typically 20 to 30% too narrow, by our tests."], "structure": {"cell": {"a": 5.621, "b": 5.655, "c": 6.658, "alpha": 114.23, "beta": 114.99, "gamma": 89.98}, "sites": [["Zn", "1a", 0, 0, 0], ["In", "1a", 0.5017, 0.485, 0.0029], ["Ga", "1a", 0.7406, 0.2396, 0.5015], ["Se", "1a", 0.105, 0.6188, 0.7211], ["Se", "1a", 0.9079, 0.8836, 0.2812], ["S", "1a", 0.3746, 0.3548, 0.2643], ["S", "1a", 0.6311, 0.1052, 0.7382]], "relaxed_in": "r²SCAN", "starting_structure": "a calculated one from the Open Quantum Materials Database"}, "values": {"electronic_permittivity": 5.75, "refractive_index": 2.4, "principal_refractive_indices": [2.381, 2.398, 2.412], "birefringence": 0.031, "reflectance_below_the_gap": 0.169, "electronic_polarisability_Å3_per_formula_unit": 25.0, "electronic_permittivity_tensor": [[5.68, 0, 0.03], [0, 5.75, 0], [0.03, 0, 5.81]], "born_charges_e": [{"site": "Zn", "mean": 2.09, "tensor": [[2.17, 0.33, -0.04], [-0.33, 2.2, 0.01], [-0.08, 0, 1.91]]}, {"site": "In", "mean": 2.87, "tensor": [[2.92, -0.46, 0.05], [0.45, 2.94, 0.02], [0.09, 0.01, 2.75]]}, {"site": "Ga", "mean": 2.63, "tensor": [[2.41, 0.24, 0], [-0.24, 2.4, 0.01], [0.02, 0.1, 3.07]]}, {"site": "Se1", "mean": -1.72, "tensor": [[-1.75, 0.31, -0.39], [0.36, -1.65, -0.48], [-0.46, -0.52, -1.75]]}, {"site": "Se2", "mean": -1.73, "tensor": [[-1.63, -0.37, 0.34], [-0.3, -1.78, -0.42], [0.4, -0.47, -1.76]]}, {"site": "S1", "mean": -2.07, "tensor": [[-2.0, -0.38, -0.49], [-0.35, -2.11, 0.49], [-0.47, 0.5, -2.11]]}, {"site": "S2", "mean": -2.07, "tensor": [[-2.12, 0.33, 0.52], [0.41, -1.99, 0.37], [0.5, 0.38, -2.11]]}]}, "ground_state": {"method": "r²SCAN", "program": "dft", "energy_above_hull_meV_per_atom": 18, "magnetic_order": "none"}, "notes_on_the_results": {"notes": ["The field's k-mesh was a little too coarse. So the response is corrected by two thirds of the change that r²SCAN shows from that mesh to a converged one, since HSE06's electronic permittivity changed by about that share in our tests. Uncorrected, its mean is 5.59."]}, "run_times": {"this_property": ["HSE06 single point (7 atoms, 36 k-points): 53 s on 16 vCPUs (AMD EPYC).", "HSE06 DFPT permittivity and Born charges with their ground state (7 atoms, 36 k-points): 5.1 min on 16 vCPUs (AMD EPYC).", "r²SCAN DFPT permittivity and Born charges with their ground state, 2 runs (7 atoms): 76 s (36 k-points) and 1.8 min (100 k-points, 144-point k-mesh for the field's response in a reduced basis) on 16 vCPUs.", "Together these used 2.4 vCPU-hours."]}}